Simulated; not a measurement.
{"formula": "Li2SiF6", "space_group": "P321", "property": "infrared spectrum", "method": {"name": "r²SCAN, from the harmonic vibrations at Γ and the Born charges", "program": "dft", "known_error": "In our tests of r²SCAN on 200 measured infrared and Raman lines of 41 crystals, half of the frequencies were within 1.6% and nine in ten within 7%, soft ones worst, but no intensity was compared with a measurement."}, "notes": ["By symmetry, the optical modes are 12A1, seen in Raman spectra alone; 14A2, seen in infrared spectra alone; and 26E, seen in both Raman and infrared spectra.", "Only a few kinds of bond are examined in naming a mode's motion, so it may also stretch others.", "The lines are at their harmonic, transverse frequencies. Stability away from Γ wasn't calculated. Intensities are areas, averaged over directions and for a mole of the formula as it's written. A relative one has the largest as 100, and is null where symmetry forbids the line. Brackets give the direction of the field that is absorbed. Only the main shares of the kinetic energy are given.", "The remaining notes are on the crystal's structure and ground state.", "The gap of a halide in r²SCAN is typically 25 to 35% too narrow, by our tests."], "values": {"infrared_active_lines": 40, "strongest_line_cm-1": 717, "its_intensity_km_per_mol": 950, "total_intensity_km_per_mol": 3125, "highest_polar_longitudinal_frequency_cm-1": 847, "lines": [{"frequency_cm-1": 95, "symmetry": "A2 (∥ c)", "relative_intensity": 0, "raman_active": false, "kinetic_energy": "F 77%, Si 21%", "motion": "shifts SiF₆ groups"}, {"frequency_cm-1": 101, "symmetry": "A1", "relative_intensity": null, "raman_active": true, "kinetic_energy": "F 82%, Si 18%", "motion": "shifts SiF₆ groups"}, {"frequency_cm-1": 112, "symmetry": "E (⊥ c)", "relative_intensity": 0, "raman_active": true, "kinetic_energy": "F 97%", "motion": "turns SiF₆ groups"}, {"frequency_cm-1": 121, "symmetry": "A2 (∥ c)", "relative_intensity": 0, "raman_active": false, "kinetic_energy": "F 91%", "motion": "turns SiF₆ groups"}, {"frequency_cm-1": 133, "symmetry": "A1", "relative_intensity": null, "raman_active": true, "kinetic_energy": "F 94%", "motion": "turns SiF₆ groups"}, {"frequency_cm-1": 138, "symmetry": "E (⊥ c)", "relative_intensity": 0, "raman_active": true, "kinetic_energy": "F 89%", "motion": "turns SiF₆ groups"}, {"frequency_cm-1": 147, "symmetry": "E (⊥ c)", "relative_intensity": 0, "raman_active": true, "kinetic_energy": "F 82%, Si 16%", "motion": "shifts SiF₆ groups"}, {"frequency_cm-1": 152, "symmetry": "E (⊥ c)", "relative_intensity": 0, "raman_active": true, "kinetic_energy": "F 77%, Si 20%", "motion": "shifts SiF₆ groups"}, {"frequency_cm-1": 159, "symmetry": "E (⊥ c)", "relative_intensity": 0, "raman_active": true, "kinetic_energy": "F 99%", "motion": "turns SiF₆ groups"}, {"frequency_cm-1": 174, "symmetry": "A2 (∥ c)", "relative_intensity": 1, "raman_active": false, "kinetic_energy": "F 94%", "motion": "turns SiF₆ groups"}, {"frequency_cm-1": 226, "symmetry": "E (⊥ c)", "relative_intensity": 15, "raman_active": true, "kinetic_energy": "Li 92%"}, {"frequency_cm-1": 246, "symmetry": "A2 (∥ c)", "relative_intensity": 14, "raman_active": false, "kinetic_energy": "Li 82%, F 18%"}, {"frequency_cm-1": 272, "symmetry": "A1", "relative_intensity": null, "raman_active": true, "kinetic_energy": "F 60%, Li 40%", "motion": "bends SiF₆ groups"}, {"frequency_cm-1": 277, "symmetry": "E (⊥ c)", "relative_intensity": 6, "raman_active": true, "kinetic_energy": "F 83%, Li 16%", "motion": "bends SiF₆ groups"}, {"frequency_cm-1": 278, "symmetry": "A2 (∥ c)", "relative_intensity": 11, "raman_active": false, "kinetic_energy": "F 61%, Li 38%", "motion": "bends SiF₆ groups"}, {"frequency_cm-1": 282, "symmetry": "E (⊥ c)", "relative_intensity": 21, "raman_active": true, "kinetic_energy": "F 74%, Li 25%", "motion": "bends SiF₆ groups"}, {"frequency_cm-1": 294, "symmetry": "E (⊥ c)", "relative_intensity": 2, "raman_active": true, "kinetic_energy": "F 83%, Li 17%", "motion": "bends SiF₆ groups"}, {"frequency_cm-1": 304, "symmetry": "E (⊥ c)", "relative_intensity": 5, "raman_active": true, "kinetic_energy": "Li 59%, F 38%"}, {"frequency_cm-1": 311, "symmetry": "E (⊥ c)", "relative_intensity": 29, "raman_active": true, "kinetic_energy": "Li 83%, F 16%"}, {"frequency_cm-1": 314, "symmetry": "A1", "relative_intensity": null, "raman_active": true, "kinetic_energy": "F 59%, Li 41%", "motion": "bends SiF₆ groups"}, {"frequency_cm-1": 318, "symmetry": "E (⊥ c)", "relative_intensity": 0, "raman_active": true, "kinetic_energy": "Li 79%, F 20%"}, {"frequency_cm-1": 323, "symmetry": "A1", "relative_intensity": null, "raman_active": true, "kinetic_energy": "F 81%, Li 19%", "motion": "bends SiF₆ groups"}, {"frequency_cm-1": 325, "symmetry": "A2 (∥ c)", "relative_intensity": 4, "raman_active": false, "kinetic_energy": "Li 70%, F 24%"}, {"frequency_cm-1": 327, "symmetry": "A2 (∥ c)", "relative_intensity": 10, "raman_active": false, "kinetic_energy": "Li 64%, F 36%"}, {"frequency_cm-1": 335, "symmetry": "E (⊥ c)", "relative_intensity": 0, "raman_active": true, "kinetic_energy": "Li 71%, F 27%"}, {"frequency_cm-1": 371, "symmetry": "E (⊥ c)", "relative_intensity": 36, "raman_active": true, "kinetic_energy": "Li 76%, F 23%"}, {"frequency_cm-1": 399, "symmetry": "A2 (∥ c)", "relative_intensity": 0, "raman_active": false, "kinetic_energy": "F 78%, Li 21%", "motion": "bends SiF₆ groups"}, {"frequency_cm-1": 406, "symmetry": "E (⊥ c)", "relative_intensity": 0, "raman_active": true, "kinetic_energy": "F 96%", "motion": "bends SiF₆ groups"}, {"frequency_cm-1": 408, "symmetry": "E (⊥ c)", "relative_intensity": 0, "raman_active": true, "kinetic_energy": "F 96%", "motion": "bends SiF₆ groups"}, {"frequency_cm-1": 415, "symmetry": "A1", "relative_intensity": null, "raman_active": true, "kinetic_energy": "F 100%", "motion": "bends SiF₆ groups"}, {"frequency_cm-1": 416, "symmetry": "E (⊥ c)", "relative_intensity": 0, "raman_active": true, "kinetic_energy": "F 87%", "motion": "bends SiF₆ groups"}, {"frequency_cm-1": 418, "symmetry": "A1", "relative_intensity": null, "raman_active": true, "kinetic_energy": "F 74%, Li 26%", "motion": "bends SiF₆ groups"}, {"frequency_cm-1": 447, "symmetry": "A1", "relative_intensity": null, "raman_active": true, "kinetic_energy": "Li 57%, F 43%"}, {"frequency_cm-1": 456, "symmetry": "A2 (∥ c)", "relative_intensity": 6, "raman_active": false, "kinetic_energy": "F 66%, Si 24%", "motion": "bends SiF₆ groups"}, {"frequency_cm-1": 460, "symmetry": "A1", "relative_intensity": null, "raman_active": true, "kinetic_energy": "F 70%, Si 23%", "motion": "bends SiF₆ groups"}, {"frequency_cm-1": 466, "symmetry": "A2 (∥ c)", "relative_intensity": 0, "raman_active": false, "kinetic_energy": "Li 65%, F 33%"}, {"frequency_cm-1": 478, "symmetry": "A2 (∥ c)", "relative_intensity": 0, "raman_active": false, "kinetic_energy": "F 73%, Li 17%", "motion": "bends SiF₆ groups"}, {"frequency_cm-1": 483, "symmetry": "E (⊥ c)", "relative_intensity": 0, "raman_active": true, "kinetic_energy": "F 87%", "motion": "stretches Si–F antisymmetrically"}, {"frequency_cm-1": 490, "symmetry": "E (⊥ c)", "relative_intensity": 0, "raman_active": true, "kinetic_energy": "F 90%", "motion": "stretches Si–F antisymmetrically"}, {"frequency_cm-1": 495, "symmetry": "E (⊥ c)", "relative_intensity": 0, "raman_active": true, "kinetic_energy": "F 94%", "motion": "stretches Si–F antisymmetrically"}, {"frequency_cm-1": 501, "symmetry": "E (⊥ c)", "relative_intensity": 7, "raman_active": true, "kinetic_energy": "F 79%, Si 16%", "motion": "bends SiF₆ groups"}, {"frequency_cm-1": 525, "symmetry": "E (⊥ c)", "relative_intensity": 0, "raman_active": true, "kinetic_energy": "F 91%"}, {"frequency_cm-1": 537, "symmetry": "E (⊥ c)", "relative_intensity": 2, "raman_active": true, "kinetic_energy": "F 83%", "motion": "bends SiF₆ groups"}, {"frequency_cm-1": 662, "symmetry": "A1", "relative_intensity": null, "raman_active": true, "kinetic_energy": "F 99%", "motion": "stretches Si–F symmetrically"}, {"frequency_cm-1": 664, "symmetry": "A2 (∥ c)", "relative_intensity": 2, "raman_active": false, "kinetic_energy": "F 94%", "motion": "stretches Si–F symmetrically"}, {"frequency_cm-1": 677, "symmetry": "A1", "relative_intensity": null, "raman_active": true, "kinetic_energy": "F 92%", "motion": "stretches Si–F"}, {"frequency_cm-1": 701, "symmetry": "A1", "relative_intensity": null, "raman_active": true, "kinetic_energy": "Si 50%, F 47%", "motion": "stretches Si–F antisymmetrically"}, {"frequency_cm-1": 708, "symmetry": "A2 (∥ c)", "relative_intensity": 53, "raman_active": false, "kinetic_energy": "Si 53%, F 44%", "motion": "stretches Si–F antisymmetrically"}, {"frequency_cm-1": 717, "symmetry": "E (⊥ c)", "relative_intensity": 100, "raman_active": true, "kinetic_energy": "Si 59%, F 40%", "motion": "stretches Si–F antisymmetrically"}, {"frequency_cm-1": 738, "symmetry": "A2 (∥ c)", "relative_intensity": 2, "raman_active": false, "kinetic_energy": "Si 59%, F 36%", "motion": "stretches Si–F antisymmetrically"}, {"frequency_cm-1": 796, "symmetry": "E (⊥ c)", "relative_intensity": 0, "raman_active": true, "kinetic_energy": "Si 62%, F 33%", "motion": "stretches Si–F antisymmetrically"}, {"frequency_cm-1": 802, "symmetry": "E (⊥ c)", "relative_intensity": 0, "raman_active": true, "kinetic_energy": "Si 62%, F 33%", "motion": "stretches Si–F antisymmetrically"}]}, "structure": {"cell": {"a": 8.164, "c": 4.505}, "sites": [["Li", "3e", 0.3681, 0, 0], ["Li", "3f", 0.7028, 0, 0.5], ["Si", "1a", 0, 0, 0], ["Si", "2d", "1/3", "2/3", 0.5114], ["F", "6g", 0.0943, 0.197, 0.7869], ["F", "6g", 0.1372, 0.5823, 0.7261], ["F", "6g", 0.2261, 0.4697, 0.2972]], "relaxed_in": "r²SCAN", "starting_structure": "a calculated one from the Materials Project"}, "ground_state": {"method": "r²SCAN", "program": "dft", "energy_above_hull_meV_per_atom": 0, "magnetic_order": "none"}, "notes_on_the_results": {"notes": ["The Born charges, as means over directions and each element's atoms, are 1.10 for Li, 3.44 for Si and −0.94 for F. A line's dipole needn't follow from the mean Born charges, since their principal values run from −1.31 to −0.68 for F."]}, "run_times": {"this_property": ["r²SCAN DFPT Γ-point phonons, permittivity and Born charges with their ground state (27 atoms, 36 k-points, further k-points of its own for the field's response): 52 s on 16 vCPUs (AMD EPYC)."]}}